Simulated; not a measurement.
{"step": "CH3Cl* → CH3* + Cl*", "face": "tetragonal MoSi₂(110)", "about": "Part of a network of reactions for the thermal atomic layer deposition of MoSi2 on itself. The slab was cut from the crystal at rev-vdW-DF2's lattice (a = 3.215, c = 7.867 Å), and is 6.8 Å thick, with its lowest 50% of atoms held and Mo and Si outermost. In rev-vdW-DF2 its surface energy is 8% above that of the lowest face that was tried, (112), at chemical potentials midway between those of the film's equilibria with its two neighbouring solids. In rev-vdW-DF2's tests of this slab with Cl, CO and an adatom, a finer k-mesh than the energies' moved an energy of adsorption by up to 0.005 eV (0.2%), a wider cell (where the site was the same) by 0.007 eV (0.3%), and more held layers by 0.04 eV (2.1%), where the percentages are of those energies' mean size. The film is taken to be this form of the crystal, though it may grow in another, or be amorphous.", "method": "Plane-wave PAW DFT in our DFT code. rev-vdW-DF2 made the structures and vibrations, from starts that learned potentials proposed, and r²SCAN+rVV10, optB88-vdW and RPBE are single points on those structures. optB88-vdW is close kin to rev-vdW-DF2, so their agreement shows little, and RPBE has no dispersion, so it binds large fragments too weakly. A star marks what is adsorbed. Each fragment is alone in its cell on a clean face, where a film that grows is crowded and rough. Energies are electronic, with no zero-point energy unless they say so. The slab is Mo28Si56, with its lowest 42 atoms held, in a cell of 1.25 nm² by 25 Å, with a dipole correction. Its k-mesh is 2×2 shifted for structures and 3×3 for energies, which are extrapolated from a Gaussian smearing of 0.2 eV. Each energy had a search for lower electronic states. rev-vdW-DF2's also tested for a magnet, and the other methods have spin only where it found one. Wavenumbers are with the slab held still, so by the reduced mass the stretch of a bond to one of its atoms is too low, by up to about half where that atom is much the lighter. Reactants and products are each at their lowest found, and apart, from runs that aren't among those timed here. Free molecules and solids were relaxed in rev-vdW-DF2 too, in cells and meshes of their own, and each method has one cutoff for them and the slab. Atoms count as bonded within 1.22 times the sum of their covalent radii plus 0.1 Å, and hollows of different stacking aren't told apart.", "search": "The learned potential PET-MAD began 18 scans and 40 guesses with the bonds half made, and refined the lowest, which it also tried at 24 other places. Another learned potential climbed from 32 copies of the lowest tops. DFT tried 4 of the lowest paths, and a lower one may exist. Moves between sites and conformers are taken to be faster than the step. One calculator jumped between all these structures, which is the likely cause of any warning on its trajectory's energy.", "known_errors": ["Against 15 barriers of small molecules on Ru, Rh, Ir and NiAl, derived from measurements (three are those of functionals that match molecular beams, one of them RPBE), the mean absolute error was 0.41 eV (46% of the mean size) in rev-vdW-DF2, 0.50 (55%) in r²SCAN+rVV10, 0.35 (39%) in optB88-vdW and 0.16 (18%) in RPBE. On average rev-vdW-DF2 put the 7 from the gas 0.56 eV (77%) too low, the 5 splittings on the surface 0.29 eV (31%) too low and the 3 recombinations 0.28 eV (22%) too high. In rev-vdW-DF2, 29 differences between them of over 0.2 eV (0.87 on average) were 58% off, and 86% had the right sign. So rev-vdW-DF2 missed our pass mark (0.2 eV and 25%, with differences under 50% off and 85% right in sign). RPBE met it. Trends between faces are barely tested. No measured case had a halogen, a precursor or a large ligand, or was on Mo or a silicide.", "A random 162 steps were searched again on PET-MAD alone, about three times as hard and from another seed. In rev-vdW-DF2 its top was over 0.1 eV lower (about 14% of a typical barrier) in 24, and that much higher in 11. Only 10 of the lower ones were converged saddles that lead to the products, and those were at most 0.5 eV lower.", "As a test of the program alone, VASP made r²SCAN+rVV10 single points on the same structures for 1099 steps of smaller fragments without spin. Its barriers differed from our DFT code's by a mean 0.004 eV (0.6% of their mean size), and by at most 0.03."], "outcome": "The top is a saddle that was converged on DFT's forces, with a negative curvature along its mode. DFT relaxations from its two sides gave the structures before and after it. Those could stop at 0.05 eV/Å, so either may be a shelf and no true minimum.", "top_above_the_reactants_eV": {"rev-vdW-DF2": 0.79, "r²SCAN+rVV10": 0.68, "optB88-vdW": 0.7, "RPBE": 0.69, "range": "0.11 eV, 15% of their mean size (0.11 eV without RPBE)"}, "top_above_the_free_molecule_eV": {"rev-vdW-DF2": 0.05, "r²SCAN+rVV10": -0.1, "optB88-vdW": -0.06, "RPBE": 0.58, "range": "0.68 eV, 344% of their mean size (0.15 eV without RPBE)", "signs": "differ"}, "reaction_energy_eV": {"rev-vdW-DF2": -1.15, "r²SCAN+rVV10": -1.19, "optB88-vdW": -1.18, "RPBE": -0.99, "range": "0.20 eV, 18% of their mean size (0.04 eV without RPBE)", "signs": "agree"}, "rates": {"about": "By transition-state theory, at kT/h over the highest in free energy of the top and the two sides, with no tunnelling, diffusion or count of equivalent paths. Where two fragments meet, a constant is per site, and is to be multiplied by both coverages. The adsorbate's atoms vibrate harmonically on a rigid slab, with imaginary modes and those under 50 cm⁻¹ raised to that, which understates the entropy of what is loosely bound.", "°C": [200, 300, 400], "forward": {"rev-vdW-DF2_zero_point_change_to_the_top_eV": -0.15, "rev-vdW-DF2_prefactor_over_the_top_at_300_°C_per_s": "4.4e+13", "log10_rate_constant_per_s": {"rev-vdW-DF2": [6.7, 8.0, 8.9], "r²SCAN+rVV10": [7.8, 8.9, 9.8], "optB88-vdW": [7.6, 8.8, 9.6], "RPBE": [7.7, 8.9, 9.7], "range": [1.1, 0.9, 0.9], "range_without_RPBE": [1.1, 0.9, 0.9]}}, "backward": {"rev-vdW-DF2_zero_point_change_to_the_top_eV": -0.08, "rev-vdW-DF2_prefactor_over_the_top_at_300_°C_per_s": "4.1e+14", "log10_rate_constant_per_s": {"rev-vdW-DF2": [-5.4, -1.8, 0.8], "r²SCAN+rVV10": [-4.7, -1.2, 1.3], "optB88-vdW": [-4.7, -1.2, 1.3], "RPBE": [-2.6, 0.6, 2.8], "range": [2.8, 2.4, 2.0], "range_without_RPBE": [0.7, 0.6, 0.5]}}, "from_the_gas": {"about": "Of an ideal gas that is trapped at every collision, and then either leaves or takes this step, on 15 sites a nm².", "collisions_per_site_and_s_at_10_Pa": [11000.0, 10000.0, 9500.0], "log10_chance_per_collision": {"rev-vdW-DF2": [-1.4, -1.2, -1.1], "r²SCAN+rVV10": [-0.2, -0.2, -0.3], "optB88-vdW": [-0.4, -0.4, -0.4], "RPBE": [-7.0, -5.8, -5.0], "range": [6.8, 5.6, 4.7], "range_without_RPBE": [1.2, 1.0, 0.8]}}}, "in_rev-vdW-DF2": {"apart": {"CH3Cl*": "Cl to 1 Mo", "CH3*": "C to 1 Mo and 1 Si; H to 1 Mo", "Cl*": "Cl to 1 Mo"}, "along_the_path": {"before": {"eV_against_the_top_on_the_structures_mesh": -0.8, "parting_C1–Cl5_Å": 1.81, "bonded": "Cl to 1 Mo"}, "top": {"eV_against_the_top_on_the_structures_mesh": 0.0, "parting_C1–Cl5_Å": 2.7, "bonded": "Cl to 1 Mo"}, "after": {"eV_against_the_top_on_the_structures_mesh": -1.87, "parting_C1–Cl5_Å": 4.44, "bonded": "C to 1 Mo; Cl to 1 Mo"}}, "at_the_top": {"bonds_to_the_slab_Å": {"Cl5–Mo(s)": [2.4]}, "own_bonds_Å": {"C1–H2": 1.09, "C1–H3": 1.09, "C1–H4": 1.09}, "bader_charge_e": -0.46, "bader_charges_e": {"C1": -0.07, "H2": 0.04, "H3": 0.04, "H4": 0.06, "Cl5": -0.52}, "work_function_eV": {"clean": 4.45, "with_it": 4.58}, "d_band_centre_of_the_bonded_atoms_when_clean_eV": -0.11, "moment_of_the_cell_μB": 0.72, "largest_move_of_a_slab_atom_Å": 0.12, "wavenumbers_cm-1": "136i 48 62 72 82 103 245 335 350 669 1355 1360 3022 3191 3204", "structure_Å": "C1 0.00 0.00 3.69; H2 0.96 0.39 3.36; H3 -0.44 -0.86 3.19; H4 -0.40 0.32 4.65; Cl5 -1.44 1.90 2.41; Mo(s) -1.45 1.93 0.02"}}, "notes": ["No barrier was sought between the gas and its adsorbed state."], "run_times": ["a search for a fragment's poses with the learned potential PET-MAD (89 atoms): 183 s on 16 vCPUs (Intel Xeon).", "a search for a step's saddles with the learned potential PET-MAD (89 atoms): 646 s on 16 vCPUs (AMD EPYC).", "rev-vdW-DF2 search for a saddle and its ends in our DFT code, with the learned potential PET-MAD choosing the steps, 3 runs (89 atoms): 599 to 1,298 s each on 16 vCPUs (AMD EPYC, Intel Xeon).", "rev-vdW-DF2 relaxation of a slab in our DFT code (84 atoms): 23 s on 16 vCPUs (AMD EPYC).", "rev-vdW-DF2 single point on a slab in our DFT code, with a search for lower electronic states, 4 runs (84 to 89 atoms): 23 to 416 s each on 16 vCPUs (AMD EPYC, Intel Xeon).", "r²SCAN+rVV10 single point on a slab in our DFT code, with a search for lower electronic states, 3 runs (84 to 89 atoms): 89 to 852 s each on 16 vCPUs (AMD EPYC).", "optB88-vdW single point on a slab in our DFT code, with a search for lower electronic states, 3 runs (84 to 89 atoms): 34 to 216 s each on 16 vCPUs (AMD EPYC).", "RPBE single point on a slab in our DFT code, with a search for lower electronic states, 3 runs (84 to 89 atoms): 37 to 375 s each on 16 vCPUs (AMD EPYC).", "searches for saddles and their ends with a learned potential, and not DFT (89 atoms): 48 s on one shared H100.", "rev-vdW-DF2 force constants of an adsorbate by finite differences in our DFT code, 2 runs (89 atoms): 472 to 1,236 s each on 16 vCPUs (AMD EPYC, Intel Xeon)."]}